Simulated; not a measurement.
{"formula": "Ba5Au", "space_group": "Cm", "property": "Bader charges", "method": {"name": "r²SCAN, with Bader's analysis of the density", "program": "our DFT code", "known_error": "In our tests on over 100 crystals, our DFT code's and VASP's mean charges of an element differed by 0.01 e in the median, and by about 0.3 e at most, in perchlorates, where our DFT code's match a calculation with all the electrons."}, "notes": ["Sites are numbered by element in the order of the structure's list, and are given only where an element's atoms differ by 0.05 e or more.", "A Bader charge is not an oxidation state: in a salt it's usually smaller, and in an alloy it also counts how the atoms share the space.", "Our own script averages the atoms' charges, and gives any maximum of the density on a bond between two like atoms of a non-metal or metalloid to those atoms.", "The values leave out spin–orbit coupling.", "The remaining notes are on the crystal's structure and ground state.", "r²SCAN can give a metal moments that are too large, or that the real one lacks, and can choose the wrong order."], "caution": "Some of these results are doubtful; see the notes after them.", "values": {"mean_charges_e": null}, "structure": {"cell": {"a": 15.014, "b": 4.275, "c": 11.261, "beta": 106.94}, "sites": [["Ba", "2a", 0, 0, 0], ["Ba", "2a", 0.095, 0, 0.4112], ["Ba", "2a", 0.3005, 0, 0.2062], ["Ba", "2a", 0.3942, 0, 0.6087], ["Ba", "2a", 0.7003, 0, 0.8001], ["Au", "2a", 0.7632, 0, 0.4122]], "relaxed_in": "r²SCAN", "starting_structure": "a calculated one from the Alexandria database"}, "ground_state": {"method": "r²SCAN", "program": "our DFT code", "energy_above_hull_meV_per_atom": 29, "magnetic_order": "ferromagnetic"}, "notes_on_the_results": {"notes": ["A run for this analysis departs from the ground state's: a moment differs by 1.72 μB. So one of the two isn't converged, or they are in different states. For that reason its figures, which follow, don't count as the crystal's values.", "Bader charges, in e, as each element's mean: Ba +0.35 and Au −1.77.", "Where an element's atoms differ, their charges by site are: Ba1 −0.11, Ba2 +0.66, Ba3 +0.60, Ba4 +0.55 and Ba5 +0.07.", "The atoms' regions have mean volumes, in Å³, of: Ba 58.8 and Au 51.6.", "The remaining notes are on the crystal's structure and ground state.", "The crystal's relaxation moved far from the starting structure."]}, "run_times": {"this_property": ["Our DFT code, r²SCAN single point with Bader charges (6 atoms, 288 k-points, spin-polarised): 7.6 min on 16 vCPUs (AMD EPYC)."]}}